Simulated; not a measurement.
{"formula": "Nb4FeRu5", "space_group": "C2/m", "property": "magnetic ground state among collinear orders", "method": {"name": "r²SCAN", "program": "dft", "known_error": "On metals of V to Ni other than oxides and halides in our tests, it told rightly whether a magnet has a net moment or is an antiferromagnet in 82 of 96, made strong magnets' net moments 14% too large on average, and gave moments to 13 of 22 that have no magnetic order. Its competing phases and elements may have used any of our builds. Put on one zero, their energies agreed within 0.13 meV per atom in nine of ten, but about one magnetic run in fifty ended in another state."}, "notes": ["The moments are spins alone, and a site's is that within a sphere whose radius is about 0.4 of its atom's shortest bond.", "A label such as Nb1 counts that element's sites, in the structure's order.", "The polarisation is averaged over about 0.1 eV.", "Moments that are too large can reverse the polarisation's sign, as they do in iron.", "r²SCAN puts the magnetic metals Cr, Fe and Co too low in energy beside many of their compounds, so one that has been made can seem unstable, most of all where that element is among its competing phases.", "In our tests r²SCAN made most magnetic metals' net moments too large, a few by over half. A weak moment can be several times too large, and even a large one may not be real."], "caution": "Some of these results are doubtful; see the notes after them.", "structure": {"cell": {"a": 14.391, "b": 4.284, "c": 5.337, "beta": 112.36}, "sites": [["Nb", "4i", 0.1955, 0, 0.1253], ["Nb", "4i", 0.4193, 0, 0.6629], ["Fe", "2a", 0, 0, 0], ["Ru", "2c", 0, 0, 0.5], ["Ru", "4i", 0.2025, 0, 0.6146], ["Ru", "4i", 0.3829, 0, 0.1394]], "relaxed_in": "r²SCAN", "starting_structure": "a calculated one from the Alexandria database"}, "values": {"magnetic_order": "ferromagnetic", "kind_of_order_is_decided_in_this_method": true, "net_moment_μB_per_formula_unit": 1.91, "magnetisation_T": 0.15, "site_moments_μB": {"Nb1": -0.07, "Nb2": -0.13, "Fe": 2.31, "Ru1": 0.2, "Ru2": 0.04, "Ru3": 0.03}, "spin_polarisation_at_fermi_level_percent": 21, "list_of_orders": [{"order": "parallel spins", "energy_meV_per_magnetic_atom": 0}, {"order": "spins opposed in none of the Fe–Fe pairs at 4.28 Å, none at 5.34 Å and all at 7.46 Å", "energy_meV_per_magnetic_atom": 6.1}, {"order": "spins opposed in none of the Fe–Fe pairs at 4.28 Å, half at 5.34 Å and all at 7.46 Å", "energy_meV_per_magnetic_atom": 7.1}, {"order": "spins opposed in none of the Fe–Fe pairs at 4.28 Å, all at 5.34 Å and none at 7.46 Å", "energy_meV_per_magnetic_atom": 10.4}, {"order": "spins opposed in all of the Fe–Fe pairs at 4.28 Å, all at 5.34 Å and half at 7.46 Å", "energy_meV_per_magnetic_atom": 32}]}, "ground_state": {"method": "r²SCAN", "program": "dft", "energy_above_hull_meV_per_atom": 52}, "notes_on_the_results": {"notes": ["By their coarse meshes of k-points, the list's energies can be several meV off.", "This is the lowest state found from 12 collinear starts. The list's distances and energies, per Fe, are from rougher runs with fewer k-points, on the structure relaxed from parallel spins. With the full k-points, and relaxed only where that promised a gain, the best other state lies 7.3 meV per Fe higher. The list leaves out further states, from +10.8 up."]}}